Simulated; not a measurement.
{"formula": "Ta4Pd2N", "space_group": "Fd-3m", "property": "electric field gradients and quadrupole couplings", "method": {"name": "r²SCAN", "program": "dft", "known_error": "In our tests on 74 crystals, 83 quadrupole couplings of various elements lay typically 10% from the measured ones, and within 25% four times in five, though small ones can be far off."}, "notes": ["The gradients are for atoms at rest. Vzz is the tensor's principal value of largest size. A coupling is the size of eQVzz/h, for the isotope's tabulated quadrupole moment Q (Stone, IAEA, INDC(NDS)-0833, 2021). A site's number counts its element's sites in the structure's order.", "Spin–orbit coupling is left out, which can move the gradients at and beside Ta. In our tests it moved some heavy elements' by next to nothing, and Bi's in Bi₂Se₃ by over half."], "caution": "Some of these results are doubtful; see the notes after them.", "values": {"sites": {"Ta1": {"Vzz_1e21_V_per_m2": -13.5, "asymmetry": 0.0, "isotope": "181Ta", "quadrupole_coupling_size_MHz": 1038, "highest_NQR_line_MHz": 223}, "Ta2": {"Vzz_1e21_V_per_m2": -3.05, "asymmetry": 0.12, "isotope": "181Ta", "quadrupole_coupling_size_MHz": 234, "highest_NQR_line_MHz": 50.0}, "Pd": {"Vzz_1e21_V_per_m2": null}, "N": {"Vzz_1e21_V_per_m2": 0.62, "asymmetry": 0.0, "Vzz_axis": "along ⟨111⟩", "isotope": "14N", "quadrupole_coupling_size_MHz": 0.306, "highest_NQR_line_MHz": 0.229}}}, "structure": {"origin_choice": 2, "cell": {"a": 11.894}, "sites": [["Ta", "16c", 0, 0, 0], ["Ta", "48f", 0.4458, 0.125, 0.125], ["Pd", "32e", 0.2086, 0.2086, 0.2086], ["N", "16d", 0.5, 0.5, 0.5]], "relaxed_in": "r²SCAN", "starting_structure": "a guess, made by putting other elements into another crystal's structure, and relaxing or resizing it with learned potentials"}, "ground_state": {"method": "r²SCAN", "program": "dft", "energy_above_hull_meV_per_atom": 40, "magnetic_order": "none"}, "notes_on_the_results": {"notes": ["In 10²¹ V/m², Vzz comes out as −6.95 (asymmetry 0.00) at Pd. That isn't given as a value, since it's what is left of large parts that cancel, on which our codes have disagreed.", "Among the atoms of N, Vzz lies along 4 different directions.", "By Löwdin's projections, N's p orbital along the axis of Vzz holds 1.38 electrons, and the two across it 1.40 each on average. These counts move charge from anions to cations, so they compare only between sites with like neighbours, and to about 0.03 electron. In our tests an imbalance of under 0.2 electron followed the gradient poorly.", "At Ta1 and Ta2, a coarser mesh of k-points may change the gradient by up to a quarter, or by 0.04 × 10²¹ V/m² where it is small."]}, "run_times": {"this_property": ["r²SCAN single point with electric field gradients (28 atoms, 6×6×6 k-mesh): 7 s on 16 vCPUs (AMD EPYC).", "r²SCAN single point with electric field gradients (28 atoms, 5×5×5 k-mesh): 27 s on 4 vCPUs (Intel Xeon).", "r²SCAN single point (28 atoms, 6×6×6 k-mesh): 22 s on 16 vCPUs (Intel Xeon).", "Together these used 9.5 vCPU-minutes."]}}